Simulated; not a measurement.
{"formula": "BaBeP2O7", "space_group": "P-1", "property": "refractive index and optical absorption", "method": {"name": "r²SCAN by independent particles, moved to HSE06's gap, without excitons, local fields, phonons or spin–orbit coupling", "program": "dft", "known_error": "In our tests on 54 crystals with direct gaps over 1.2 eV, it missed the refractive index measured below the gap by 3% on average, while Abbe numbers were about a quarter too high, and absorption near the edge was often only half the measured."}, "notes": ["The onsets share the error of HSE06's gap. In our tests on 19 crystals other than halides to which it gave over 6 eV, HSE06 missed the measured gap, mostly an edge of absorption, by 0.65 eV on average, and was usually too narrow.", "The remaining notes are on the crystal's structure and ground state.", "The gap in r²SCAN is typically 20 to 30% too narrow, by our tests."], "structure": {"cell": {"a": 5.129, "b": 7.372, "c": 7.504, "alpha": 102.4, "beta": 94.95, "gamma": 95.78}, "sites": [["Ba", "2i", 0.2274, 0.279, 0.4219], ["Be", "2i", 0.2683, 0.0722, 0.8358], ["P", "2i", 0.2354, 0.7779, 0.27], ["P", "2i", 0.3494, 0.7067, 0.8995], ["O", "2i", 0.0065, 0.1157, 0.7183], ["O", "2i", 0.192, 0.8583, 0.8492], ["O", "2i", 0.2191, 0.6471, 0.0695], ["O", "2i", 0.2388, 0.6579, 0.4088], ["O", "2i", 0.3254, 0.5381, 0.7458], ["O", "2i", 0.364, 0.2118, 0.0323], ["O", "2i", 0.487, 0.9165, 0.2948]], "relaxed_in": "r²SCAN", "starting_structure": "a guess, made by putting other elements into another crystal's structure, and relaxing or resizing it with learned potentials"}, "values": {"refractive_index_at_long_wavelengths": 1.64, "electronic_permittivity": 2.69, "refractive_index_at_589_nm": 1.65, "refractive_index_at_589_nm_by_polarisation": {"at 31° from b": 1.64, "at 25° from a": 1.66, "at 36° from c": 1.66}, "birefringence_at_long_wavelengths": 0.016, "birefringence_at_589_nm": 0.016, "abbe_number": 82, "onset_of_direct_absorption_at_1_per_μm_eV": 8.16, "onset_above_band_gap_eV": 0.43, "onset_of_direct_absorption_at_10_per_μm_eV": 8.77, "direct_absorption_at_589_nm_per_μm": 0, "efficiency_of_an_ideal_solar_cell_0.5_μm_thick_by_direct_absorption_percent": 0.0}, "ground_state": {"method": "r²SCAN", "program": "dft", "energy_above_hull_meV_per_atom": 1, "magnetic_order": "none"}, "notes_on_the_results": {"notes": ["Every transition is moved up by 1.12 eV, which makes the least direct gap 7.73 eV, as in HSE06. That is also its band gap.", "The transition across r²SCAN's least direct gap, at Γ, is forbidden or nearly so: its Kane energy 2|p|²/m is under 0.01 eV. The first transition at that point whose mean Kane energy is 1 eV or more lies 1.48 eV higher.", "Direct absorption that is under 1 per μm, but can still matter in a thick piece, begins at the least direct gap of 7.73 eV.", "Some polarisation reaches 1 per μm at 8.12 eV, and at 8.48 eV all of them do, a spread of 0.36 eV. The first polarisation lies at 24° from a and the last at 39° from c, 89° apart.", "Up to 15 eV, the mean ε₂, smoothed by 0.1 eV, has a peak of 3.3 at 12.1 eV."]}, "run_times": {"this_property": ["HSE06 single point with band energies (22 atoms, 24 k-points, bands at 4 k-points): 12 s on 16 vCPUs (AMD EPYC).", "r²SCAN single point with independent-particle optics (22 atoms, 72 k-points, 36-point k-mesh for the optics, 144 bands, k·p interpolation between the k-points): 19 s on 16 vCPUs (AMD EPYC).", "r²SCAN single point with independent-particle optics (22 atoms, 72 k-points, 1 k-point for the optics, 57 empty bands): 20 s on 16 vCPUs (AMD EPYC).", "Together these used 14 vCPU-minutes."]}}